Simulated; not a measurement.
{"formula": "CaCuO(AsO4)", "space_group": "P2_12_12_1", "property": "orbital make-up of the electronic states", "method": {"name": "r²SCAN, with Löwdin's projections of the states", "program": "our DFT code", "known_error": "In our tests on 61 crystals, our DFT code and VASP agreed within 0.05 eV on a centre and 1 point on a share nine times in ten, but another choice of orbitals often changes a share by 10 to 60% of itself, and typically moves a centre by 0.1 eV, or by 0.3 for an early metal's d and 0.7 for a metal's p."}, "notes": ["Our DFT code projects the states on free atoms' orbitals, made orthogonal by Löwdin's method, and our own script averages over energy, so counts and shares are approximate.", "A shell's centre is the mean energy of the middle 80% of its filled states, over all its element's atoms, and its marks are the means around their 10% and 90% points. Its count includes its share of the bonds, so a formally empty shell has one too.", "What a shell has below the lowest energy that is counted, as in the 2s bands of N, O and F, is left out, so its count can be short.", "Energies are from the valence-band top, and states are counted down to −12 eV, or −17 for As 4s. A shell may have gaps between its marks, so its centre is a mean and needn't be a level. Weight in a distant band can pull a mark far out, and the centre too.", "The shares of the highest filled and the lowest empty state are means over any states that are degenerate with them. Those within 0.3 eV can differ, since a flatter band nearby can outweigh that state.", "The rest of the states lies in shells that aren't named, such as most elements' outer s, or in no orbital, as between the atoms. Most metals' empty p shells aren't projected on, so their neighbours' counts and shares take in part of that weight.", "The empty d shell of Ca is projected on for the shares, and not for the counts.", "The d shell of Ca is wide enough to take in part of the neighbours' states, so its weight in the filled states can be too high.", "The remaining notes are on the crystal's structure and ground state.", "In our tests on oxides and fluorides of Cu or Ag that is beyond divalent, the gap in r²SCAN was typically 45 to 65% narrower than HSE06's, which may itself be too wide."], "caution": "The crystal's structure or ground state is in some doubt; see the notes after the results.", "structure": {"cell": {"a": 5.605, "b": 7.595, "c": 9.421}, "sites": [["Ca", "4a", 0.0188, 0.2068, 0.1702], ["Cu", "4a", 0.2481, 0.7497, 1], ["As", "4a", 0.0182, 0.5564, 0.6949], ["O", "4a", 0.0018, 0.1394, 0.4171], ["O", "4a", -0.0022, 0.8538, 0.8973], ["O", "4a", 0.0802, 0.7128, 0.5753], ["O", "4a", 0.2524, 0.0692, 0.7314], ["O", "4a", 0.2456, 0.4606, 0.3022]], "relaxed_in": "r²SCAN", "starting_structure": "a calculated one from the Materials Project"}, "values": {"filled_shells": {"Cu 3d": {"electrons_per_atom": 9.0, "centre_eV": -2.85, "lower_mark_eV": -5.4, "upper_mark_eV": -0.8}, "As 4s": {"electrons_per_atom": 0.5, "centre_eV": -8.77, "lower_mark_eV": -9.3, "upper_mark_eV": -6.2}, "As 4p": {"electrons_per_atom": 1.2, "centre_eV": -5.06, "lower_mark_eV": -6.7, "upper_mark_eV": -2.9}, "O 2p": {"electrons_per_atom": 5.0, "centre_eV": -2.91, "lower_mark_eV": -6.2, "upper_mark_eV": -0.9}}, "shares_within_0.3_eV_of_the_valence_band_top_percent": {"O 2p": 66, "Cu 3d": 29, "Ca 3d": 2, "the rest": 2}, "shares_within_0.3_eV_of_the_conduction_band_bottom_percent": {"O 2p": 53, "Cu 3d": 38, "As 4p": 1, "Ca 3d": 1, "the rest": 7}, "shares_of_the_highest_filled_state_percent": {"O 2p": 66, "Cu 3d": 30, "Ca 3d": 2, "the rest": 2}, "shares_of_the_lowest_empty_state_percent": {"O 2p": 51, "Cu 3d": 41, "As 4p": 1, "Ca 3d": 1, "the rest": 7}}, "ground_state": {"method": "r²SCAN", "program": "our DFT code", "energy_above_hull_meV_per_atom": 71, "magnetic_order": "none"}, "notes_on_the_results": {"notes": ["The remaining notes are on the crystal's structure and ground state.", "The crystal's relaxation moved far from the starting structure."]}, "run_times": {"this_property": ["Our DFT code, r²SCAN single point with density of states, 2 runs (32 atoms, 60 k-points, 480-point k-mesh for the density of states): 3.4 to 4.2 min each on 16 vCPUs (Intel Xeon).", "Of these, the runs added for the analysis of the shells (methods run: r²SCAN) used 68 vCPU-minutes.", "Of these, the runs added for the analysis of the band edges (methods run: r²SCAN) used 54 vCPU-minutes.", "A calculation may also rest on runs that weren't added for it."]}}